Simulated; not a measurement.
{"formula": "Rh2Cu2Zn3", "space_group": "R-3m", "property": "plasma frequency and Fermi velocity", "method": {"name": "r²SCAN", "program": "The DFT code and BoltzTraP2 26.3.1", "known_error": "In our tests on 28 metals, its plasma frequencies missed the measured ones by 13% in the median and were mostly too high, most of all in the magnets Fe and FeSn, at 1.7 and 2.6 times the measured."}, "notes": ["BoltzTraP2 interpolated the bands from 264 irreducible k-points. The sums over the Fermi surface are at 300 K, without spin–orbit coupling. The plasma frequency is Drude's, unscreened. All electrons are taken to have one mean free path λ, which isn't calculated. Correlations that make electrons heavier are left out."], "structure": {"cell": {"a": 4.15, "c": 18.154}, "sites": [["Rh", "6c", 0, 0, 0.2843], ["Cu", "6c", 0, 0, 0.14], ["Zn", "3a", 0, 0, 0], ["Zn", "6c", 0, 0, 0.4295]], "relaxed_in": "r²SCAN", "starting_structure": "a calculated one from the Alexandria database"}, "values": {"plasma_frequency_eV": 5.14, "rms_fermi_velocity_1e5_m_per_s": 5.59, "resistivity_times_mean_free_path_1e-16_ohm_m2": 11.3, "lowest_plasma_frequency_eV": 4.29, "highest_plasma_frequency_eV": 5.51, "resistivity_times_mean_free_path_along_best_axis_1e-16_ohm_m2": 10.6, "resistivity_times_mean_free_path_along_worst_axis_1e-16_ohm_m2": 13.2}, "ground_state": {"method": "r²SCAN", "program": "dft", "energy_above_hull_meV_per_atom": 89, "magnetic_order": "none"}, "notes_on_the_results": {"notes": ["The plasma frequency is 5.51 eV in the ab plane and 4.29 along c, with a root mean square of 5.14. On their own k-mesh, these sums have 0.42 states per eV and atom at the Fermi level.", "The resistivity times λ is 10.6 × 10⁻¹⁶ Ω m² in the ab plane and 13.2 along c, with a harmonic mean of 11.3."]}, "run_times": {"this_property": ["r²SCAN single point with band energies, 2 runs (7 atoms, 500 k-points): 12 s (bands at 98 k-points) and 15 s (bands at 264 k-points) on 4 vCPUs (AMD EPYC).", "r²SCAN single point with band energies (7 atoms, 500 k-points, bands at 320 k-points): 9 s on 16 vCPUs (AMD EPYC).", "BoltzTraP2, band interpolation and Boltzmann transport, 2 runs (7 atoms, 5 bands): 8 s (264 irreducible k-points) and 9 s (98 irreducible k-points) on 4 vCPUs (AMD EPYC).", "Together these used 5.3 vCPU-minutes."]}}